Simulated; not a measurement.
{"formula": "BiAlCl6", "space_group": "P2_1/c", "property": "refractive index and optical absorption", "method": {"name": "r²SCAN+rVV10 by independent particles, moved to HSE06's gap, without excitons, local fields, phonons or spin–orbit coupling", "program": "dft", "known_error": "In our tests on 54 crystals with direct gaps over 1.2 eV, it missed the refractive index measured below the gap by 3% on average, while Abbe numbers were about a quarter too high, and absorption near the edge was often only half the measured."}, "notes": ["Local fields would lower the index and the absorption most for light polarised perpendicular to its layers. In our tests on four layered semiconductors, that index less the one within the layers was 0.2 to 0.6 too high, so a large birefringence may be half the real one, and a small one many times too small or of the wrong sign. If p, d or f levels of Bi form a band edge, spin–orbit coupling mixes them, which can brighten a weak or forbidden transition, though not one that parity forbids, and can shrink the spread between polarisations.", "The onsets share the error of HSE06's gap. In our tests on 56 compounds of Tl, Pb or Bi, HSE06 without spin–orbit coupling missed the measured gap by 0.5 eV on average, and was usually too wide.", "The remaining notes are on the crystal's structure and ground state.", "Without spin–orbit coupling, the gap in r²SCAN+rVV10 of a compound of Pb, Bi or Po can be far wider than the real one, as it is in PbTe and Bi₂Te₃.", "With spin–orbit coupling a gap in r²SCAN+rVV10 is usually too narrow, so it needn't be nearer the real one than the gap without."], "caution": "Some of these results are doubtful; see the notes after them.", "values": {"refractive_index_at_long_wavelengths": 1.85, "electronic_permittivity": 3.44, "refractive_index_at_589_nm": 1.9, "refractive_index_at_589_nm_by_polarisation": {"at 39° from a": 1.87, "along b": 1.91, "at 42° from c": 1.92}, "birefringence_at_long_wavelengths": 0.042, "birefringence_at_589_nm": 0.05, "abbe_number": 26, "onset_of_direct_absorption_at_1_per_μm_eV": 5.04, "onset_above_band_gap_eV": 0.16, "onset_of_direct_absorption_at_10_per_μm_eV": 5.12, "direct_absorption_at_589_nm_per_μm": 0, "efficiency_of_an_ideal_solar_cell_0.5_μm_thick_by_direct_absorption_percent": 0.0}, "structure": {"cell": {"a": 7.638, "b": 11.821, "c": 10.083, "beta": 93.3}, "sites": [["Bi", "4e", 0.1896, 0.0375, 0.1518], ["Al", "4e", 0.5014, 0.2296, 0.7769], ["Cl", "4e", 0.0171, 0.571, 0.178], ["Cl", "4e", 0.009, 0.6379, 0.5432], ["Cl", "4e", 0.2539, 0.2109, 0.6665], ["Cl", "4e", 0.2814, 0.6632, 0.8261], ["Cl", "4e", 0.4799, 0.5938, 0.1752], ["Cl", "4e", 0.506, 0.1304, 0.9555]], "relaxed_in": "r²SCAN+rVV10", "starting_structure": "a measured one from the Crystallography Open Database"}, "ground_state": {"method": "r²SCAN+rVV10", "program": "dft", "energy_above_hull_meV_per_atom": 12, "magnetic_order": "none"}, "notes_on_the_results": {"notes": ["Every transition is moved up by 0.76 eV, which makes the least direct gap 5.03 eV, as in HSE06. The band gap in HSE06 is 4.89 eV, and without phonons nothing is absorbed between the two.", "The transition across r²SCAN+rVV10's least direct gap, at Γ, is forbidden or nearly so: its Kane energy 2|p|²/m is under 0.01 eV. The first transition at that point whose mean Kane energy is 1 eV or more lies 0.39 eV higher. But absorption is strong just above that gap, so the transition across the least direct gap doesn't describe the edge.", "Some polarisation reaches 1 per μm at 5.04 eV, and at 5.14 eV all of them do, a spread of 0.11 eV. The first polarisation lies at 37° from c and the last at 40° from a, 89° apart.", "Up to 12 eV, the mean ε₂, smoothed, has peaks of 6.5 at 6.1 eV and 2.1 at 8.3 eV.", "Spin–orbit coupling, which is left out, narrows the least direct gap by 0.86 eV, and may move the onsets by as much."]}, "run_times": {"this_property": ["HSE06 single point with band energies (32 atoms, 8 k-points, bands at 5 k-points): 51 s on 32 vCPUs (AMD EPYC).", "r²SCAN+rVV10 single point with independent-particle optics, 2 runs (32 atoms, 24 k-points): 41 s (1 k-point for the optics, 78 empty bands) and 14 min (160 empty bands) on 16 vCPUs (AMD EPYC).", "Together these used 4.5 vCPU-hours."]}}